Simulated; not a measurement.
{"step": "cyclo[CH2CH2CH2CH2CH2CH2CH2CH]* → cyclo[CH2CH2CH2CH2CH2CH2CHCH]* + H*", "face": "IrSi(011)", "about": "Part of a network of reactions for the thermal atomic layer deposition of IrSi on itself. The slab was cut from the crystal at rev-vdW-DF2's lattice (a = 5.556, b = 3.295, c = 6.265 Å), and is 7.4 Å thick, with its lowest 50% of atoms held and Si outermost. In rev-vdW-DF2 it had the lowest surface energy, by only 1 to 3%, of 38 endings of 9 low-index faces that aren't polar, each in its smallest cell, at chemical potentials midway between those of the film's equilibria with its two neighbouring solids. In rev-vdW-DF2's tests of this slab with Cl, CO and an adatom, a finer k-mesh than the energies' moved an energy of adsorption by up to 0.03 eV (1.6%), and more held layers by 0.07 eV (4.1%), where the percentages are of those energies' mean size.", "method": "Plane-wave PAW DFT in our DFT code. rev-vdW-DF2 made the structures and vibrations, from starts that learned potentials proposed, and r²SCAN+rVV10, optB88-vdW and RPBE are single points on those structures. optB88-vdW is close kin to rev-vdW-DF2, so their agreement shows little, and RPBE has no dispersion, so it binds large fragments too weakly. A star marks what is adsorbed. Each fragment is alone in its cell on a clean face, where a film that grows is crowded and rough. Energies are electronic, with no zero-point energy unless they say so. The slab is Ir48Si48, with its lowest 48 atoms held, in a cell of 1.57 nm² by 27.5 Å, with a dipole correction. Its k-mesh is 2×2 shifted for structures and 2×2 shifted for energies, which are extrapolated from a Gaussian smearing of 0.2 eV. Each energy had a search for lower electronic states. rev-vdW-DF2's also tested for a magnet, and the other methods have spin only where it found one. Wavenumbers are with the slab held still, so by the reduced mass the stretch of a bond to one of its atoms is too low, by up to about half where that atom is much the lighter. Reactants and products are each at their lowest found, and apart, from runs that aren't among those timed here. Atoms count as bonded within 1.22 times the sum of their covalent radii plus 0.1 Å, and hollows of different stacking aren't told apart.", "search": "The learned potential PET-MAD began 18 scans and 40 guesses with the bonds half made, and refined the lowest, which it also tried at 24 other places. Another learned potential climbed from 32 copies of the lowest tops. DFT tried 4 of the lowest paths, and a lower one may exist. Moves between sites and conformers are taken to be faster than the step. One calculator jumped between all these structures, which is the likely cause of any warning on its trajectory's energy.", "known_errors": ["Against 15 barriers of small molecules on Ru, Rh, Ir and NiAl, derived from measurements (three are those of functionals that match molecular beams, one of them RPBE), the mean absolute error was 0.41 eV (46% of the mean size) in rev-vdW-DF2, 0.50 (55%) in r²SCAN+rVV10, 0.35 (39%) in optB88-vdW and 0.16 (18%) in RPBE. On average rev-vdW-DF2 put the 7 from the gas 0.56 eV (77%) too low, the 5 splittings on the surface 0.29 eV (31%) too low and the 3 recombinations 0.28 eV (22%) too high. In rev-vdW-DF2, 29 differences between them of over 0.2 eV (0.87 on average) were 58% off, and 86% had the right sign. So rev-vdW-DF2 missed our pass mark (0.2 eV and 25%, with differences under 50% off and 85% right in sign). RPBE met it. Trends between faces are barely tested. No measured case had a halogen, a precursor or a large ligand, or was on Mo or a silicide.", "A random 162 steps were searched again on PET-MAD alone, about three times as hard and from another seed. In rev-vdW-DF2 its top was over 0.1 eV lower (about 14% of a typical barrier) in 24, and that much higher in 11. Only 10 of the lower ones were converged saddles that lead to the products, and those were at most 0.5 eV lower.", "As a test of the program alone, VASP made r²SCAN+rVV10 single points on the same structures for 1099 steps of smaller fragments without spin. Its barriers differed from our DFT code's by a mean 0.004 eV (0.6% of their mean size), and by at most 0.03."], "outcome": "The top is a saddle that was converged on DFT's forces, with a negative curvature along its mode. DFT relaxations from its two sides gave the structures before and after it. Those could stop at 0.05 eV/Å, so either may be a shelf and no true minimum.", "top_above_the_reactants_eV": {"rev-vdW-DF2": 0.96, "r²SCAN+rVV10": 1.0, "optB88-vdW": 1.03, "RPBE": 1.11, "range": "0.15 eV, 15% of their mean size (0.07 eV without RPBE)"}, "reaction_energy_eV": {"rev-vdW-DF2": 0.28, "r²SCAN+rVV10": 0.13, "optB88-vdW": 0.42, "RPBE": 0.52, "range": "0.39 eV, 116% of their mean size (0.29 eV without RPBE)", "signs": "agree"}, "rates": {"about": "By transition-state theory, at kT/h over the highest in free energy of the top and the two sides, with no tunnelling, diffusion or count of equivalent paths. Where two fragments meet, a constant is per site, and is to be multiplied by both coverages. The adsorbate's atoms vibrate harmonically on a rigid slab, with imaginary modes and those under 50 cm⁻¹ raised to that, which understates the entropy of what is loosely bound.", "°C": [200, 300, 400], "forward": {"rev-vdW-DF2_zero_point_change_to_the_top_eV": -0.18, "rev-vdW-DF2_prefactor_over_the_top_at_300_°C_per_s": "7.0e+12", "log10_rate_constant_per_s": {"rev-vdW-DF2": [4.4, 6.0, 7.1], "r²SCAN+rVV10": [4.1, 5.7, 6.8], "optB88-vdW": [3.7, 5.4, 6.5], "RPBE": [2.8, 4.6, 5.9], "range": [1.6, 1.4, 1.2], "range_without_RPBE": [0.7, 0.6, 0.6]}}, "backward": {"rev-vdW-DF2_zero_point_change_to_the_top_eV": -0.05, "rev-vdW-DF2_prefactor_over_the_top_at_300_°C_per_s": "7.6e+12", "log10_rate_constant_per_s": {"rev-vdW-DF2": [6.0, 7.3, 8.1], "r²SCAN+rVV10": [4.2, 5.7, 6.8], "optB88-vdW": [6.8, 7.9, 8.7], "RPBE": [7.0, 8.1, 8.8], "range": [2.8, 2.4, 2.0], "range_without_RPBE": [2.6, 2.2, 1.9]}}}, "in_rev-vdW-DF2": {"apart": {"cyclo[CH2CH2CH2CH2CH2CH2CH2CH]*": "C to 1 Si", "cyclo[CH2CH2CH2CH2CH2CH2CHCH]*": "C to 1 Ir; C to 1 Si", "H*": "H to 1 Ir"}, "along_the_path": {"before": {"eV_against_the_top_on_the_structures_mesh": -0.8, "parting_C3–H5_Å": 1.11, "bonded": "C to 1 Si"}, "top": {"eV_against_the_top_on_the_structures_mesh": 0.0, "parting_C3–H5_Å": 1.72, "bonded": "C to 1 Si; H to 1 Ir"}, "after": {"eV_against_the_top_on_the_structures_mesh": -0.25, "parting_C3–H5_Å": 2.76, "bonded": "H to 1 Ir"}}, "at_the_top": {"bonds_to_the_slab_Å": {"C1–Si(s)": [2.01], "H5–Ir(s)": [1.66]}, "own_bonds_Å": {"C1–C3": 1.46, "C3–C6": 1.49, "C6–C9": 1.53, "C9–C12": 1.54, "C12–C15": 1.53, "C15–C18": 1.53, "C1–C21": 1.53, "C18–C21": 1.54}, "bader_charge_e": -0.35, "bader_charges_e": {"C1": -0.49, "C3": -0.05, "C6": 0.02, "C9": 0.05, "C12": 0.05, "C15": 0.05, "C18": 0.05, "C21": 0.05}, "work_function_eV": {"clean": 4.95, "with_it": 4.26}, "d_band_centre_of_the_bonded_atoms_when_clean_eV": -2.08, "largest_move_of_a_slab_atom_Å": 0.24, "wavenumbers_cm-1": "319i 38 57 82 97 138 188 195 265 282 324 331 403 462 498 552 644 663 754 762 769 796 826 830 861 935 950 960 990 1012 1064 1090 1101 1111 1139 1185 1197 1213 1254 1257 1291 1317 1323 1327 1337 1344 1349 1358 1373 1418 1428 1430 1438 1463 1630 2501 2896 2910 2912 2924 2926 2928 2932 2943 2948 2953 2976 3004 3027", "structure_Å": "C1 0.00 0.00 2.21; H2 1.06 -0.15 2.48; C3 -0.34 1.41 2.39; H4 0.49 2.05 2.68; H5 0.02 2.09 0.86; C6 -1.69 2.03 2.56; H7 -2.02 2.42 1.55; H8 -1.57 2.95 3.15; C9 -2.86 1.20 3.10; H10 -3.77 1.83 3.00; H11 -3.04 0.35 2.43; C12 -2.71 0.78 4.57; H13 -2.92 1.66 5.20; H14 -3.50 0.04 4.80; C15 -1.35 0.22 4.98; H16 -0.57 0.98 4.78; H17 -1.34 0.09 6.08; C18 -0.93 -1.10 4.35; H19 0.06 -1.39 4.75; H20 -1.63 -1.90 4.66; C21 -0.85 -1.13 2.81; H22 -0.39 -2.08 2.50; H23 -1.86 -1.14 2.37; Si(s) 0.08 -0.19 0.22; Ir(s) 0.30 2.12 -0.78"}}, "run_times": ["a search for a fragment's poses with the learned potential PET-MAD (119 atoms): 1,061 s on 16 vCPUs (Intel Xeon).", "a search for a step's saddles with the learned potential PET-MAD (119 atoms): 1,495 s on 16 vCPUs (AMD EPYC).", "rev-vdW-DF2 search for a saddle and its ends in our DFT code, with the learned potential PET-MAD choosing the steps, 2 runs (119 atoms): 1,298 to 3,434 s each on 16 vCPUs (Intel Xeon).", "rev-vdW-DF2 relaxation of a slab in our DFT code (96 atoms): 55 s on 16 vCPUs (AMD EPYC).", "rev-vdW-DF2 single point on a slab in our DFT code, with a search for lower electronic states, 3 runs (96 to 119 atoms): 26 to 405 s each on 16 vCPUs (AMD EPYC, Intel Xeon).", "r²SCAN+rVV10 single point on a slab in our DFT code, with a search for lower electronic states, 2 runs (96 to 119 atoms): 161 to 290 s each on 16 vCPUs (AMD EPYC, Intel Xeon).", "optB88-vdW single point on a slab in our DFT code, with a search for lower electronic states, 2 runs (96 to 119 atoms): 31 to 50 s each on 16 vCPUs (AMD EPYC).", "RPBE single point on a slab in our DFT code, with a search for lower electronic states, 2 runs (96 to 119 atoms): 26 to 54 s each on 16 vCPUs (AMD EPYC, Intel Xeon).", "searches for saddles and their ends with a learned potential, and not DFT (119 atoms): 20 s on one shared H100.", "rev-vdW-DF2 force constants of an adsorbate by finite differences in our DFT code, 4 runs (119 atoms): 878 to 2,171 s each on 16 vCPUs (AMD EPYC, Intel Xeon)."]}